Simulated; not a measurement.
{"formula": "Ni5Cu7", "space_group": "C2/m", "property": "Bader charges", "method": {"name": "r²SCAN, with Bader's analysis of the density", "program": "our DFT code", "known_error": "In our tests on over 100 crystals, our DFT code's and VASP's mean charges of an element differed by 0.01 e in the median, and by about 0.3 e at most, in perchlorates, where our DFT code's match a calculation with all the electrons."}, "notes": ["A Bader charge is not an oxidation state: in a salt it's usually smaller, and in an alloy it also counts how the atoms share the space.", "Our own script averages the atoms' charges, and gives any maximum of the density on a bond between two like atoms of a non-metal or metalloid to those atoms.", "Electrons between the atoms, as in an electride, count as an atom's unless the density has a maximum there.", "The remaining notes are on the crystal's structure and ground state.", "r²SCAN can give a metal moments that are too large, or that the real one lacks, and can choose the wrong order."], "caution": "The crystal's structure or ground state is in some doubt; see the notes after the results.", "structure": {"cell": {"a": 10.601, "b": 3.519, "c": 7.902, "beta": 116.66}, "sites": [["Ni", "2a", 0, 0, 0], ["Ni", "4i", 0.1711, 0, 0.5034], ["Ni", "4i", 0.2488, 0, 0.2528], ["Cu", "2d", 0, 0.5, 0.5], ["Cu", "4i", 0.0831, 0, 0.748], ["Cu", "4i", 0.3333, 0, 0.9994], ["Cu", "4i", 0.4165, 0, 0.7502]], "relaxed_in": "r²SCAN", "starting_structure": "a calculated one from the Alexandria database"}, "values": {"mean_charges_e": {"Ni": -0.03, "Cu": 0.02}, "mean_basin_volumes_Å3": {"Ni": 11.0, "Cu": 10.9}}, "ground_state": {"method": "r²SCAN", "program": "our DFT code", "energy_above_hull_meV_per_atom": 48, "magnetic_order": "antiferromagnetic", "kind_of_order_is_decided_in_this_method": false}, "notes_on_the_results": {"notes": ["The remaining notes are on the crystal's structure and ground state.", "Another structure of this formula, one from Alexandria in space group Cmmm, lies 7 meV per atom below the crystal.", "The magnetic order is undecided, since the lowest states are too close to rank with confidence."]}, "run_times": {"this_property": ["Our DFT code, r²SCAN single point with Bader charges (24 atoms, 450 k-points, spin-polarised): 6.6 min on 16 vCPUs (Intel Xeon)."]}}